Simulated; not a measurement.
{"formula": "V4O7F5", "space_group": "P1", "property": "Bader charges", "method": {"name": "r²SCAN+U (U = 1 eV on V), with Bader's analysis of the density", "program": "our DFT code", "known_error": "In our tests on over 100 crystals, our DFT code's and VASP's mean charges of an element differed by 0.01 e in the median, and by about 0.3 e at most, in perchlorates, where our DFT code's match a calculation with all the electrons."}, "notes": ["Sites are numbered by element in the order of the structure's list, and are given only where an element's atoms differ by 0.05 e or more.", "A Bader charge is not an oxidation state: in a salt it's usually smaller, and in an alloy it also counts how the atoms share the space.", "Our own script averages the atoms' charges, and gives any maximum of the density on a bond between two like atoms of a non-metal or metalloid to those atoms.", "The remaining notes are on the crystal's structure and ground state.", "r²SCAN+U can choose the wrong magnetic order, or give one to a crystal that really has none.", "A U can give moments to a compound with one d electron that really has none, as it does the metal SrVO₃, and VO₂, whose ions really pair."], "structure": {"cell": {"a": 5.171, "b": 5.237, "c": 8.94, "alpha": 73.81, "beta": 73.83, "gamma": 61.07}, "sites": [["V", "1a", 0, 0, 0], ["V", "1a", 0.1705, 0.2544, 0.2457], ["V", "1a", 0.4104, 0.4808, 0.5059], ["V", "1a", 0.7015, 0.6982, 0.7583], ["O", "1a", 0.0231, 0.578, 0.1436], ["O", "1a", 0.0482, 0.0552, 0.1835], ["O", "1a", 0.0695, 0.62, 0.6076], ["O", "1a", 0.358, 0.8264, 0.9271], ["O", "1a", 0.3758, 0.3618, 0.3641], ["O", "1a", 0.5649, 0.569, 0.6731], ["O", "1a", 0.9008, 0.3412, 0.9], ["F", "1a", 0.424, 0.8248, 0.3939], ["F", "1a", 0.5353, 0.1069, 0.6435], ["F", "1a", 0.5434, 0.1171, 0.1173], ["F", "1a", 0.8632, 0.8806, 0.8694], ["F", "1a", 0.8871, 0.3026, 0.4299]], "relaxed_in": "r²SCAN+U (U = 1 eV on V)", "starting_structure": "a calculated one from the Materials Project"}, "values": {"mean_charges_e": {"V": 2.38, "O": -0.87, "F": -0.69}, "charges_of_unlike_sites_e": {"V1": 2.4, "V2": 2.43, "V3": 2.42, "V4": 2.27, "O1": -0.79, "O2": -0.93, "O3": -0.88, "O4": -0.88, "O5": -0.87, "O6": -0.84, "O7": -0.9}, "mean_basin_volumes_Å3": {"V": 6.6, "O": 14.6, "F": 13.6}}, "ground_state": {"method": "r²SCAN+U", "program": "our DFT code", "energy_above_hull_meV_per_atom": 7, "magnetic_order": "antiferromagnetic"}, "run_times": {"this_property": ["Our DFT code, r²SCAN+U single point with Bader charges (32 atoms, 96 k-points, spin-polarised): 99 s on 16 vCPUs (AMD EPYC)."]}}